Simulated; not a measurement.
{"formula": "USe2Br2", "space_group": "P-1", "property": "band gap", "method": {"name": "HSE06, without phonons or spin–orbit coupling", "program": "dft", "known_error": "We have no test on such magnets, and in our tests on four magnetic dioxides of actinides HSE06 missed the measured gap by 0.3 eV on average."}, "notes": ["Whether the gap is direct is judged in the zone of the magnetic cell, which is twice as large as the crystal's primitive cell and folds its bands.", "Spin–orbit coupling, which is left out, splits a partly filled f shell, and may change this gap markedly.", "The remaining notes are on the crystal's structure and ground state.", "A partly filled 5f shell has several states in r²SCAN, and a calculation can end in one that is up to 0.1 eV per atom above the lowest, with another gap and another ranking of the magnetic orders.", "The ground state's moments on uranium are the spins alone, without the orbital moments that spin–orbit coupling brings. The real moments on uranium, and their order, may be quite different, or they may vanish.", "r²SCAN puts the filled 5f levels of uranium too high and the empty ones too low, so the real gap may be much wider than r²SCAN's, as it was by 1.5 to 2 eV in our tests of three dioxides.", "r²SCAN+rVV10 can choose the wrong magnetic order, or give one to a crystal that really has none."], "structure": {"cell": {"a": 7.125, "b": 7.47, "c": 7.485, "alpha": 66.5, "beta": 67.18, "gamma": 61.52}, "sites": [["U", "2i", 0.1438, 0.2078, 0.0019], ["Se", "2i", 0.0733, 0.5891, 0.6704], ["Se", "2i", 0.2494, 0.4645, 0.1275], ["Br", "2i", 0.1874, 0.9789, 0.7486], ["Br", "2i", 0.407, 0.8392, 0.2515]], "relaxed_in": "r²SCAN+rVV10", "starting_structure": "a calculated one from the Open Quantum Materials Database"}, "values": {"band_gap_eV": 2.27, "gap_type": "indirect", "least_direct_gap_eV": 2.31, "band_gap_with_spin_orbit_eV": null}, "ground_state": {"method": "r²SCAN+rVV10", "program": "dft", "energy_above_hull_meV_per_atom": 0, "band_gap_eV": 0.97, "band_gap_with_spin_orbit_eV": 0.86, "magnetic_order": "antiferromagnetic"}, "notes_on_the_results": {"notes": ["HSE06 with spin–orbit coupling isn't set up here for magnets. The change that the coupling makes in r²SCAN+rVV10 would leave a gap of 2.16 eV, but what it does to this partly filled shell there needn't hold in HSE06."]}, "run_times": {"this_property": ["HSE06 single point with band energies, 2 runs (20 atoms, 18 k-points, bands at 9 k-points, spin-polarised): 18 to 19 min each on 32 vCPUs (AMD EPYC).", "PBEsol+U single point, 2 runs (20 atoms, 4 k-points, spin-polarised): 62 to 97 s each on 4 vCPUs (Intel Xeon).", "PBEsol+U search for the lowest filling of the orbitals (20 atoms, 4 k-points, spin-polarised, light settings): 1.7 min on 4 vCPUs (AMD EPYC 9R45).", "Together these used 20 vCPU-hours."]}}